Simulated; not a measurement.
{"formula": "K3Na3PuI8", "space_group": "R-3m", "property": "electric field gradients and quadrupole couplings", "method": {"name": "r²SCAN+U (U = 1 eV on Pu)", "program": "dft", "known_error": "In our tests on 74 crystals, none a known magnet or with a U, 83 quadrupole couplings lay typically 10% from the measured ones, but small ones can be far off, and in four salts with nearly degenerate d orbitals Fe's Mössbauer splittings were mostly 1.6 to 3 times too large."}, "notes": ["The gradients are for atoms at rest. Vzz is the tensor's principal value of largest size. A coupling is the size of eQVzz/h, for the isotope's tabulated quadrupole moment Q (Stone, IAEA, INDC(NDS)-0833, 2021). A site's number counts its element's sites in the structure's order.", "Spin–orbit coupling is left out, which can move the gradients at and beside Pu and I. In our tests it moved some heavy elements' by next to nothing, and Bi's in Bi₂Se₃ by over half.", "The remaining notes are on the crystal's structure and ground state.", "In our tests, r²SCAN+U put plutonium's dihalides, Pu₂Cl₅ and Pu₂Br₅ 40 to 110 meV per atom below mixtures of the metal and the trihalide. That is doubtful, since a study of the phase diagram of Pu and PuCl₃ found no lower chloride (Los Alamos report LADC-5728).", "The ground state's two gaps alone don't show whether spin–orbit coupling has inverted the bands.", "With spin–orbit coupling a gap in r²SCAN+U is usually too narrow, unless the bands are inverted, so it needn't be nearer the real one than the gap without.", "r²SCAN+U can choose the wrong magnetic order, or give one to a crystal that really has none."], "caution": "The crystal's structure or ground state is in some doubt; see the notes after the results.", "structure": {"cell": {"a": 9.419, "c": 24.256}, "sites": [["K", "9d", 0.5, 0, 0.5], ["Na", "9e", 0.5, 0, 0], ["Pu", "3a", 0, 0, 0], ["I", "6c", 0, 0, 0.2584], ["I", "18h", 0.1665, 0.8335, 0.0749]], "relaxed_in": "r²SCAN+U (U = 1 eV on Pu)", "starting_structure": "a calculated one from the Alexandria database"}, "values": {"sites": {"K": {"Vzz_1e21_V_per_m2": -0.57, "asymmetry": 0.33, "isotope": "39K", "quadrupole_coupling_size_MHz": 0.832, "highest_NQR_line_MHz": 0.424}, "Na": {"Vzz_1e21_V_per_m2": 0.058, "asymmetry": 0.37, "isotope": "23Na", "quadrupole_coupling_size_MHz": 0.145, "highest_NQR_line_MHz": 0.074}, "Pu": {"Vzz_1e21_V_per_m2": null}, "I1": {"Vzz_1e21_V_per_m2": 1.48, "asymmetry": 0.12, "Vzz_axis": "along c", "isotope": "127I", "quadrupole_coupling_size_MHz": 24.7, "highest_NQR_line_MHz": 7.38}, "I2": {"Vzz_1e21_V_per_m2": 1.37, "asymmetry": 0.25, "isotope": "127I", "quadrupole_coupling_size_MHz": 22.7, "highest_NQR_line_MHz": 6.73}}}, "ground_state": {"method": "r²SCAN+U", "program": "dft", "energy_above_hull_meV_per_atom": 11, "magnetic_order": "ferromagnetic", "kind_of_order_is_decided_in_this_method": false}, "notes_on_the_results": {"notes": ["In 10²¹ V/m², Vzz comes out as +3.53 (asymmetry 0.25) at Pu. That isn't given as a value, since the f shell may be partly filled, and this calculation can't be relied on for which of its orbitals are filled.", "By Löwdin's projections, I1's p orbital along the axis of Vzz holds 1.91 electrons, and the two across it 1.91 each on average; I2's p orbital along the axis of Vzz holds 1.86 electrons, and the two across it 1.86 each on average. These counts move charge from anions to cations, so they compare only between sites with like neighbours, and to about 0.03 electron. In our tests an imbalance of under 0.2 electron followed the gradient poorly.", "The gradients are those of the magnetic state, whose order, uneven filling of the orbitals or slight distortion can give a site a gradient or an asymmetry that the structure's symmetry forbids. Where it makes a site's atoms differ, the largest is given. Vzz runs from +1.15 to +1.37 at I2. An NQR line leaves out the hyperfine field of that order, which would split it.", "The remaining notes are on the crystal's structure and ground state.", "The ground state's moments on plutonium are the spins alone, without the orbital moments that spin–orbit coupling brings. The real moments on plutonium, and their order, may be quite different, or they may vanish.", "The magnetic order is undecided, since the lowest states are too close to rank with confidence. The spins lie 9.4 Å or more apart and hardly couple, so they would be paramagnetic at all but the lowest temperatures.", "The gap depends on the order: in r²SCAN+U and on the same k-points, another state, with opposed spins and no net moment, has a gap that is 0.06 eV wider.", "The electrons with a U may settle in several states, and this is the lowest that a search found in this cell."]}, "run_times": {"this_property": ["r²SCAN+U single point with electric field gradients (15 atoms, 4×4×4 k-mesh, spin-polarised): 2.4 min on 16 vCPUs (Intel Xeon).", "r²SCAN+U single point (15 atoms, 4×4×4 k-mesh, spin-polarised): 2.5 min on 16 vCPUs (Intel Xeon).", "Together these used 79 vCPU-minutes."]}}